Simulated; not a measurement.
{"formula": "SrHI3O9", "space_group": "P2_1/c", "property": "the gap in a hybrid whose exact exchange follows the crystal's screening at every distance", "method": {"name": "a range-separated dielectric-dependent hybrid, starting from the crystal as relaxed in r²SCAN", "program": "dft", "run_in": "DD-RSH-CAM with spin–orbit coupling", "in_general": "DD-RSH-CAM (Chen et al., 2018, Phys. Rev. Materials 2, 073803) has full exact exchange at short range, and at long range a share 1/ε∞, by r²SCAN. Elements beyond Ni bring spin–orbit coupling, except beside some lanthanides. Zero-point motion is omitted. On 37 semiconductors without O or Cu, at measured cells, its mean error was 0.16 eV, and plain HSE06's 0.22. Many oxides' gaps are 0.5 to 1 eV too wide. The DFT code gives the permittivity, the screening and the levels. Our own scripts fit the range, and find the band edges, taking levels between the k-mesh's points from a like hybrid of shorter range."}, "notes": ["The DFT code calculated the crystal as relaxed in r²SCAN, with no atom moved, and made its orbitals self-consistent in the dielectric-dependent hybrid DD-RSH-CAM. Here its share of exact exchange falls from 100% at short range to 27.9% at long range, and the rest is PBE's. The share is half way down when two electrons are 0.36 Å apart."], "values": {"band_gap_by_DD-RSH-CAM_in_eV": 6.02, "excess_of_the_least_direct_gap_over_the_band_gap_by_DD-RSH-CAM_in_eV": 0.03, "electronic_permittivity_by_r²SCAN": 3.58, "inverse_range_of_the_screening_in_Å⁻¹": 1.32}, "structure": {"cell": {"a": 7.085, "b": 16.1, "c": 7.385, "beta": 93.13}, "sites": [["Sr", "4e", 0.2401, 0.0437, 0.376], ["H", "4e", 0.0545, 0.63, 0.8138], ["I", "4e", 0.1515, 0.2307, 0.0324], ["I", "4e", 0.2667, 0.5256, 0.3772], ["I", "4e", 0.3814, 0.6859, 0.8641], ["O", "4e", 0.1147, 0.5144, 0.1736], ["O", "4e", 0.1401, 0.1849, 0.259], ["O", "4e", 0.1528, 0.1628, 0.6152], ["O", "4e", 0.1764, 0.0547, 0.0191], ["O", "4e", 0.1785, 0.6114, 0.769], ["O", "4e", 0.2198, 0.7455, 0.4695], ["O", "4e", 0.4094, 0.2213, 0.0129], ["O", "4e", 0.4459, 0.615, 0.0454], ["O", "4e", 0.478, 0.0245, 0.8011]], "relaxed_in": "r²SCAN", "starting_structure": "a calculated one from the Open Quantum Materials Database"}, "notes_on_the_results": {"notes": ["The share at long range is the inverse of the electronic permittivity, which by perturbation theory in r²SCAN is 3.58, the mean of the principal values 3.30, 3.57 and 3.88.", "The inverse range, μ = 1.32 Å⁻¹, is fitted to the screening, as calculated at 1908 wavevectors in the random-phase approximation on r²SCAN's bands.", "Band gap in DD-RSH-CAM, with spin–orbit coupling: 6.02 eV, indirect, from Γ to the zone-boundary point k = (0.5, 0, 0). The least direct gap is 6.05 eV, at the zone-boundary point k = (0.5, 0, 0). Without the coupling the band gap is 6.07 eV. The change that the coupling makes was found on a coarser k-mesh. Here k is in the reciprocal axes of the conventional cell."]}, "run_times": {"this_calculation": ["r²SCAN DFPT permittivity and Born charges with their ground state (56 atoms, 12 k-points, further k-points of its own for the field's response): 4.2 min on 16 vCPUs (Intel Xeon).", "RPA@r²SCAN dielectric matrix at one q-point with its ground state (56 atoms, 2 k-points, 3,509 empty bands, 100 eV screening cutoff): 15 min on 16 vCPUs (AMD EPYC).", "DD-RSH-CAM single point, 2 runs (56 atoms): 3.6 min (8 k-points) and 4.3 min (6 k-points) on 32 vCPUs.", "DD-RSH-CAM's screened stand-in single point with band energies, 2 runs (56 atoms): 7.3 min (6 k-points, bands at 6 k-points) and 7.8 min (8 k-points, bands at 4 k-points) on 32 vCPUs (Intel Xeon).", "r²SCAN+SOC single point with band energies (56 atoms, 8 k-points, with a search for the band edges over many further k-points): 56 s on 16 vCPUs (AMD EPYC).", "DD-RSH-CAM+SOC single point (56 atoms, 6 k-points): 78 min on 32 vCPUs (Intel Xeon).", "DD-RSH-CAM's screened stand-in+SOC single point with band energies (56 atoms, 6 k-points, bands at 1 k-point): 20 min on 32 vCPUs (AMD EPYC).", "Together these used 70 vCPU-hours."]}}